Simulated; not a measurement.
{"formula": "NaZr2F8", "space_group": "C2/m", "property": "relaxed structure and formation energy", "method": {"name": "r²SCAN", "program": "dft", "known_error": "On oxides and halides in our tests, it missed measured formation enthalpies by 0.07 eV per atom and volumes by 1% on average. Its competing phases and elements may have used any of our builds. Put on one zero, their energies agreed within 0.13 meV per atom in nine of ten, but about one magnetic run in fifty ended in another state."}, "notes": ["A learned potential took the relaxation's first steps, and DFT finished it. No distortion of lower symmetry was looked for, except any that an order of spins or orbitals brings, so the crystal may be unstable against one.", "The hull is built from a list of measured and predicted phases of these elements, in the same method. Most of those were relaxed by a learned potential and then loosely by DFT, which in a few left the potential's cell as it was.", "In our tests the cohesive energies of 22 transition metals missed by 0.4 eV per atom on average, and a compound carries its elements' errors in proportion.", "The states at the Fermi level are averaged over about 0.1 eV.", "A label such as F1 counts that element's sites, in the structure's order.", "The formation energy is relative to bcc Na, ω-Zr (lower in r²SCAN than its usual form) and F₂ molecules.", "Our list of phases has no other structure of this formula, so none was compared.", "Without a U, r²SCAN can turn an insulating oxide or halide with moments into a metal.", "r²SCAN can give a metal moments that are too large, or that the real one lacks, and can choose the wrong order."], "caution": "Some of these results are doubtful; see the notes after them.", "values": {"formation_energy_eV_per_atom": -3.751, "energy_above_hull_meV_per_atom": 48, "cohesive_energy_eV_per_atom": 5.52, "band_gap_eV": 0.0, "states_at_fermi_level_per_eV_per_atom": 0.29, "unenhanced_sommerfeld_coefficient_mJ_per_K2_per_mol_of_atoms": 0.69, "density_g_per_cm3": 4.55, "volume_Å3_per_atom": 11.85, "magnetic_order": "ferromagnetic", "kind_of_order_is_decided_in_this_method": false, "net_moment_μB_per_formula_unit": 1.0, "dimensions_of_bonding": 3, "is_polar": false, "nearest_neighbours_Å": {"Zr–F": 2.16, "Na–F": 2.45}, "neighbours": {"Na": "12 F at 2.45 to 2.77 Å [NaF₁₂ cuboctahedron]", "Zr": "8 F (6 at 2.16 and 2 at 2.17 Å) [ZrF₈ square antiprism]", "F1": "2 Zr at 2.16 Å (145° apart) and 1 Na at 2.45 Å", "F2": "2 Zr at 2.16 Å (112° apart) and 1 Na at 2.59 Å", "F3": "2 Zr at 2.16 and 2.17 Å (112° apart) and 2 Na at 2.76 and 2.77 Å"}, "shortest_distances_of_other_pairs_Å": {"Zr–Zr": 3.57, "Na–Zr": 3.72}, "lowest_mixture_of_other_formulas": [{"formula": "Na7Zr6F31", "space_group": "R3", "share_of_atoms": 0.571, "formation_energy_eV_per_atom": -3.775, "structure_is_from": "the Materials Project"}, {"formula": "ZrF4", "space_group": "P2_1/c", "share_of_atoms": 0.406, "formation_energy_eV_per_atom": -4.045, "structure_is_from": "the Materials Project"}, {"formula": "Zr", "share_of_atoms": 0.023}], "energy_above_that_mixture_meV_per_atom": 48}, "structure": {"cell": {"a": 6.65, "b": 9.78, "c": 4.114, "beta": 103.03}, "sites": [["Na", "2a", 0, 0, 0], ["Zr", "4h", 0, 0.3171, 0.5], ["F", "4g", 0, 0.251, 0], ["F", "4i", 0.3964, 0, 0.2195], ["F", "8j", 0.1945, 0.1381, 0.5738]], "relaxed_in": "r²SCAN", "before_relaxation": {"source": "a calculated one from the Alexandria database", "space_group": "C2/m", "cell": {"a": 6.756, "b": 9.957, "c": 4.176, "beta": 102.13}, "sites": [["Na", "2a", 0, 0, 0], ["Zr", "4h", 0, 0.3176, 0.5], ["F", "4g", 0, 0.2536, 0], ["F", "4i", 0.398, 0, 0.2241], ["F", "8j", 0.1931, 0.1393, 0.5715]]}}, "notes_on_the_results": {"notes": ["Through its 12 F, Na shares faces with 2 Na and 4 Zr, edges with 4 Zr, and corners with 4 Zr. Through its 8 F, Zr shares faces with 2 Na, edges with 2 Na and 3 Zr, and corners with 2 Na and 2 Zr.", "The magnetic order is undecided, since the lowest states are too close to rank with confidence.", "Its Fermi level lies about 0.6 eV above a gap of about 5.8 eV, with 1 electron between them for every 11 atoms, and about 0.5 eV below a gap of about 0.3 eV, with 1 hole between them for every 11 atoms."]}, "run_times": {"relaxation_and_ground_state": ["The learned potential PET-MAD, first guess at the structure, which DFT may not use (11 atoms): 17 s on 4 vCPUs (Intel Xeon).", "r²SCAN single point, 8 runs (11 atoms): from 12 s (160 k-points, light settings) to 30 s (160 k-points, spin-polarised, light settings) on 4 vCPUs (Intel Xeon), summing to 2.6 min.", "r²SCAN single point, 14 runs (spin-polarised): from 4 s (22 atoms, 81 k-points, light settings) to 31 s (22 atoms, 384 k-points) on 16 vCPUs, summing to 2.5 min.", "r²SCAN relaxation, 4 runs (spin-polarised): from 9 s (11 atoms, 324 k-points, 7 steps) to 43 s (44 atoms, 75 k-points, 5 steps) on 16 vCPUs (AMD EPYC), summing to 93 s.", "r²SCAN single point with band energies, 2 runs (11 atoms, 768 k-points, spin-polarised): 12 s (bands at 498 k-points) and 23 s (bands at 26 k-points) on 16 vCPUs.", "Together these used 86 vCPU-minutes."]}}